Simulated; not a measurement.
{"film": "amorphous Ga–Zn oxide (Ga:Zn = 5:1)", "defect": "one added H", "method": "Plane-wave PAW DFT in VASP 6.6.1, with the potentials In_d, Ga_d_GW, Zn, O and H, at 450 eV, in a periodic amorphous cell of about 72 metal atoms, made self-consistent at the one k-point (¼, ¼, ¼). Each run begins with a rough one in PBEsol, which in a charged cell gives a BRMIX warning, as it starts from neutral atoms. Every run is a single point at a structure that r²SCAN relaxed in our DFT code, in a cell that a learned potential had quenched. A defect's structure is a minimum from a search about one site. It needn't be the lowest there, nor its charge the stable one. The cell has one defect for about 100 O, and a uniform background cancels any charge. Its O are matched to the perfect film's by the least movement, which also names any vacant site, and a distance from the defect is from the nearest of that site and its H. r²SCAN and LAK are meta-GGAs, and HSE06 is a screened hybrid. A hyperfine coupling, as ESR or ENDOR sees it, is between the cell's one unpaired electron and a nucleus, with the atoms at rest, scalar relativity and no spin–orbit coupling. It has an isotropic (Fermi contact) part and a dipolar one, and its principal values include both. The core's polarisation is included for O, and left out for the metals. The nuclear g-factors are 5.586 for ¹H, −0.758 for ¹⁷O, 1.231 for ¹¹⁵In, 1.344 for ⁶⁹Ga and 0.350 for ⁶⁷Zn, from PySCF's table. An atom's spin is that within its own sphere, so the atoms' spins add up to less than one, and H's small sphere holds only about 37% of a neutral H atom's. The spread is the share of the atoms over which the spin lies, by the participation ratio of their spins' sizes. The pattern's standard deviation is that in field of all the ESR lines together, resolved splittings included, from the couplings of all the cell's In, Ga and H, taken as those isotopes, over all directions, at a g of 2 and in a much greater field. It isn't one line's width, and where one nucleus gives most of it, ESR may see separate lines. In, Ga and Zn count as bonded to O within 2.65, 2.35 and 2.5 Å, and to H within 2.45, 2.2 and 2.25, and H to O within 1.3.", "film's_making": "The film is modelled by 8 cubic, periodic and stoichiometric cells of 174 atoms, with no surface and no hydrogen of their own. A learned potential cooled each from a melt, at 10 K/ps from 1,900 to 700 K, at no pressure. r²SCAN relaxed the cells to zero pressure, though a cube keeps a shear stress of about 1 GPa, and aged them: it put a vacancy (neutral, and +2) or a proton at each O, or a hydride beside each metal atom, relaxed, undid that and relaxed again, and kept any form that was over 0.04 eV lower with no O–O or metal–metal bond. A wider search can still find lower ones. A sputtered or ALD film isn't made so, and its structure may differ.", "known_errors": "Such a form is almost never the stable one, and many sites have none. Of about 2,100, 99% lay over the mean of the two neighbouring charges in HSE06, and a neutral H atom by 1.7 to 3.2 eV. In eight small radicals in r²SCAN, each element's largest principal values were on average within 3% of those of PySCF with all electrons. In another, whose spin lies in a p orbital of O, r²SCAN's isotropic part there was 50% too large, and HSE06's 4%. At a Zn with spin in its d shell, the core's term that is left out can exceed the isotropic coupling. In six defects' cells in r²SCAN, four k-points moved the largest isotropic coupling by at most 3%, though in three the gap closed, so a larger cell, which wasn't tried, might not hold the electron so. LAK's and HSE06's values are at r²SCAN's structure, and would differ at their own. No second code has repeated a film.", "lab_check": "Against the largest principal values at ten nuclei, of interstitial Zn in ZnSe, H in CaF₂, muonium in MgO and the radicals ZnH, GaO and InO, HSE06's median miss was 5%, with eight within 30%, which passes our bars of 15% and three quarters. r²SCAN's was 5%, and LAK's 6%. But the only Ga and In among them, in GaO and InO, were 46 and 68% too small in HSE06, 30 and 44% in r²SCAN, and 10 and 12% in LAK. We found no measured coupling of a vacancy, or in a film.", "series": "Hyperfine couplings: added H atoms in amorphous Ga–Zn oxide (Ga:Zn = 5:1)", "cell": {"name": "cell 6, site 113", "atoms_with_no_defect": "Ga60 Zn12 O102", "side_Å": 12.78, "film's_density_g/cm³": 5.2}, "charge": "0", "hydrogen_is": "unbonded H", "atoms_within_4_Å_of_the_defect_or_described_below,_by_their_numbers_in_this_cell,_xyz_in_Å": "H 174: 0.00 0.00 0.00; O 110: -0.99 -0.61 1.72; Zn 65: 0.69 -1.71 1.59; O 128: -0.81 0.48 -2.26; O 159: 0.70 2.01 1.40; O 73: 2.30 -0.79 0.76; Ga 27: 2.21 1.04 0.88; Ga 33: -0.55 1.04 2.38; Ga 56: -1.48 1.86 -1.22; O 104: 0.09 -2.20 -1.57; Ga 0: 0.47 -0.78 -2.66; O 170: -2.65 1.36 0.13; O 75: -2.69 -1.55 -0.35; O 77: -0.02 3.04 -1.09; O 113: 2.26 -0.42 -2.49; Ga 23: -2.79 -1.35 1.45; Ga 22: -1.71 -2.70 -1.31; O 96: 2.88 1.89 -0.61; O 74: 0.97 -3.43 0.64; Ga 14: 1.50 -3.32 -1.11; O 119: 0.68 0.66 3.70; Ga 54: 2.90 1.30 -2.36; Ga 38: -1.84 0.15 -3.85", "electrons": "one fewer than O²⁻, OH⁻, H⁻ and H₂ need, as with a neutral H atom or a hole on O", "spin's_spread": {"r²SCAN": 0.017, "LAK": 0.018, "HSE06": 0.016}, "atom_with_the_most_spin_in_its_sphere": {"r²SCAN": "H 174", "LAK": "H 174", "HSE06": "H 174"}, "nuclei,_which_are_any_H_and_the_atoms_with_the_most_spin_or_contact_density": [{"nucleus": "¹H of atom 174", "neighbours_(and_how_many_O_each_metal_has)": "no metal; nearest O at 2.08 and 2.44 Å", "spin_in_s,_p_and_d": {"r²SCAN": "0.327 0.001 0.000", "LAK": "0.331 0.001 0.000", "HSE06": "0.334 0.001 0.000"}, "isotropic_coupling_MHz": {"r²SCAN": 1252, "LAK": 1260, "HSE06": 1264}, "principal_values_MHz": {"r²SCAN": [1248, 1254, 1255], "LAK": [1255, 1262, 1263], "HSE06": [1259, 1265, 1267]}}, {"nucleus": "¹⁷O of atom 110", "neighbours_(and_how_many_O_each_metal_has)": "Ga at 1.83 Å (4 O), Ga at 1.97 Å (4 O), Zn at 2.01 Å (4 O); H at 2.08 Å", "from_the_defect_Å": 2.08, "in_the_perfect_film": "Ga at 1.82 Å (4 O), Ga at 1.95 Å (4 O), Zn at 1.99 Å (4 O)", "moved_from_there_Å": 0.06, "spin_in_s,_p_and_d": {"r²SCAN": "0.008 0.103 0.000", "LAK": "0.009 0.114 0.000", "HSE06": "0.008 0.094 0.000"}, "isotropic_coupling_MHz": {"r²SCAN": -69, "LAK": -76, "HSE06": -65}, "principal_values_MHz": {"r²SCAN": [-48, -49, -111], "LAK": [-53, -54, -119], "HSE06": [-45, -46, -104]}}, {"nucleus": "¹⁷O of atom 128", "neighbours_(and_how_many_O_each_metal_has)": "Ga at 1.84 Å (4 O), Ga at 1.85 Å (4 O), Ga at 1.92 Å (5 O)", "from_the_defect_Å": 2.44, "in_the_perfect_film": "Ga at 1.84 Å (4 O), Ga at 1.85 Å (4 O), Ga at 1.94 Å (5 O)", "moved_from_there_Å": 0.04, "spin_in_s,_p_and_d": {"r²SCAN": "0.004 0.029 0.000", "LAK": "0.004 0.032 0.000", "HSE06": "0.003 0.026 0.000"}, "isotropic_coupling_MHz": {"r²SCAN": -30.0, "LAK": -32.4, "HSE06": -27.8}, "principal_values_MHz": {"r²SCAN": [-23.7, -23.9, -42.3], "LAK": [-25.9, -26.3, -45.0], "HSE06": [-22.1, -22.2, -39.2]}}, {"nucleus": "⁶⁹Ga of atom 33", "neighbours": "O at 1.83, 1.85, 1.86 and 1.89 Å; nearest metal Zn at 3.12 Å", "from_the_defect_Å": 2.65, "in_the_perfect_film": "O at 1.82, 1.85, 1.86 and 1.90 Å; nearest metal Zn at 3.10 Å", "moved_from_there_Å": 0.04, "spin_in_s,_p_and_d": {"r²SCAN": "-0.002 -0.003 -0.001", "LAK": "-0.002 -0.004 -0.001", "HSE06": "-0.002 -0.003 -0.001"}, "isotropic_coupling_MHz": {"r²SCAN": -33.1, "LAK": -38.5, "HSE06": -30.5}, "principal_values_MHz": {"r²SCAN": [-31.9, -33.1, -34.2], "LAK": [-37.0, -38.4, -40.1], "HSE06": [-29.4, -30.6, -31.4]}}, {"nucleus": "⁶⁹Ga of atom 38", "neighbours": "O at 1.84, 1.87, 1.92, 1.97 and 2.06 Å; nearest metal Ga at 2.76 Å", "from_the_defect_Å": 4.27, "in_the_perfect_film": "O at 1.85, 1.88, 1.94, 1.97 and 2.05 Å; nearest metal Ga at 2.76 Å", "moved_from_there_Å": 0.02, "spin_in_s,_p_and_d": {"r²SCAN": "0.001 0.002 0.001", "LAK": "0.002 0.002 0.001", "HSE06": "0.001 0.002 0.001"}, "isotropic_coupling_MHz": {"r²SCAN": 27.7, "LAK": 27.0, "HSE06": 21.6}, "principal_values_MHz": {"r²SCAN": [25.8, 25.8, 31.5], "LAK": [24.9, 25.0, 31.2], "HSE06": [19.9, 19.9, 25.0]}}, {"nucleus": "⁶⁹Ga of atom 27", "neighbours": "O at 1.83, 1.84, 1.86 and 1.87 Å; nearest metal Ga at 3.06 Å", "from_the_defect_Å": 2.59, "in_the_perfect_film": "O at 1.83, 1.84, 1.86 and 1.87 Å; nearest metal Zn at 3.04 Å", "moved_from_there_Å": 0.02, "spin_in_s,_p_and_d": {"r²SCAN": "-0.002 -0.003 0.001", "LAK": "-0.003 -0.003 0.001", "HSE06": "-0.002 -0.002 0.001"}, "isotropic_coupling_MHz": {"r²SCAN": -42.6, "LAK": -44.5, "HSE06": -40.9}, "principal_values_MHz": {"r²SCAN": [-41.3, -43.0, -43.7], "LAK": [-43.3, -44.6, -45.6], "HSE06": [-39.2, -41.5, -42.1]}}, {"nucleus": "⁶⁷Zn of atom 65", "neighbours": "O at 1.96, 1.98, 2.01 and 2.03 Å; nearest metal Zn at 3.06 Å", "from_the_defect_Å": 2.44, "in_the_perfect_film": "O at 1.97, 1.98, 1.99 and 2.04 Å; nearest metal Zn at 3.05 Å", "moved_from_there_Å": 0.02, "spin_in_s,_p_and_d": {"r²SCAN": "-0.003 -0.003 0.002", "LAK": "-0.003 -0.003 0.002", "HSE06": "-0.003 -0.003 0.002"}, "isotropic_coupling_MHz": {"r²SCAN": -11.5, "LAK": -11.1, "HSE06": -10.7}, "principal_values_MHz": {"r²SCAN": [-11.0, -11.5, -11.9], "LAK": [-10.7, -11.3, -11.4], "HSE06": [-10.2, -10.8, -11.1]}}], "ESR_pattern's_standard_deviation_mT": {"whole": {"r²SCAN": 22.5, "LAK": 22.7, "HSE06": 22.7}, "without_the_nucleus_that_adds_most": {"r²SCAN": 2.8, "LAK": 3.0, "HSE06": 2.6}}, "run_times": ["r²SCAN single point with spin, and hyperfine couplings, in VASP (175 atoms): 2,831 s on 16 vCPUs (Intel Xeon).", "LAK single point with spin, and hyperfine couplings, in VASP (175 atoms): 1,479 s on 16 vCPUs (AMD EPYC).", "HSE06 single point with spin, and hyperfine couplings, in VASP (175 atoms): 4,362 s on 32 vCPUs (AMD EPYC)."]}